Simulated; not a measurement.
{"molecule": "CoF2(OH)", "what": "The cross section and rate for the ionisation of difluoro(hydroxo)cobalt by electrons, with its polarisability, in the gas", "formula": "HCoF2O", "ligands": {"OH": "hydroxo"}, "about": "Each species is calculated as one molecule in vacuum, in its lowest form found. Molecules are chosen to fill series, and some have never been made.", "series": ["The ions of MF2(OH), in the gas", "The ions of CoF2X, in the gas", "The ions of CoFₙ(OH), in the gas"], "method": {"structure": "The lowest form found of the neutral, a quintet, from starts that the learned potential OrbMol-v2 proposed. It was relaxed in ωB97X-D3(BJ), in PySCF.", "cross_section": "The binary-encounter-Bethe (BEB) model of Kim and Rudd (Phys. Rev. A 50, 3954), a formula with no fitted constant, on the binding and kinetic energies of Hartree–Fock orbitals from PySCF 2.15.1. Those are in def2-TZVP. The level with the largest share (48%) of the orbital that ωB97X-D3(BJ)'s ion lacks is moved to ωB97M-V's vertical ionisation energy, as is any that lies above that, and the others keep Hartree–Fock's energies, which are often too deep. The rates depend strongly on those levels, so they're rougher than the peak. It's the total over all the ions that a collision gives, but leaves out excitation followed by autoionisation. Orbitals of like energies are listed together. Atoms beyond Ne have that basis uncontracted, and SBKJC core potentials, after Huo and Kim (Chem. Phys. Lett. 319, 576). Ionisation from those cores is left out.", "on_G₀W₀'s_levels": "The same sum, on ωB97X-D3(BJ)'s orbitals in that basis, with their binding energies from PySCF's G₀W₀ (density-fitted, by analytic continuation), and with no level moved. Each estimates a band of the photoelectron spectrum, without spin–orbit coupling, though beyond about 20 eV a real band often breaks up into satellites. Levels that DFT puts deeper than 40 eV only keep DFT's energies, and are marked so. A level's make-up is Löwdin's, in the free atoms' orbitals. Each spin has levels of its own, which only roughly stand for the ion's multiplets.", "dipole_and_polarisability": "ωB97M-V without its VV10 term, in PySCF, with all electrons in x2c-TZVPPall and diffuse functions. The polarisability is the electronic part alone, from the dipole in small static fields."}, "checks_against_measurements": ["On 1 measured peak cross section of a transition metal's compound, BEB on Hartree–Fock's levels is off by 0.30 Å² (2.0%), but that is too few to judge. BEB on G₀W₀'s levels is off by 9.7%.", "The rates, and the cross sections away from the peak, aren't checked.", "On 23 measured first photoelectron bands of transition metals' compounds (mostly closed shells), G₀W₀ is off by a mean of 0.25 eV (2.6%) and at most 0.7 eV, which passes the limit of 5% that was set beforehand. Their deeper levels aren't checked.", "On 16 measured polarisabilities (of hydrides, halides, three metallocenes and OsO4), ωB97M-V is off by a mean of 0.31 Å³ (3.6%), which passes the limit of 6% that was set beforehand, as do its trends. It had no case like this one, so this counts as unchecked."], "vertical_ionisation_energy_eV": {"ωB97M-V": 12.01, "PBE0-D3(BJ)": 11.79, "r²SCAN-D4": 11.32, "B2GP-PLYP-D3(BJ)": 12.24, "CCSD(T)": 12.1}, "Hartree–Fock_orbitals_[binding_eV,kinetic_eV,electrons]": [[14.1, 57.6, 1], [14.7, 65.4, 2], [14.9, 76.7, 1], [16.9, 79.7, 3], [16.9, 102.2, 1], [17.2, 79.8, 1], [17.2, 91.0, 2], [17.6, 102.7, 1], [17.8, 84.7, 3], [18.4, 80.8, 1], [19.1, 68.6, 2], [21.6, 180.6, 1, "moved to the ionisation energy"], [25.5, 223.2, 1], [27.2, 236.0, 2], [27.9, 227.0, 2], [36.0, 73.5, 1], [36.9, 77.2, 1], [42.0, 105.6, 3], [42.6, 105.5, 1], [81.7, 114.6, 2], [83.4, 114.8, 1], [95.4, 118.5, 2], [96.5, 119.1, 1], [126.9, 60.6, 1], [138.3, 62.0, 1], [560.0, 794.4, 2], [714.9, 1013.4, 4]], "BEB_cross_section_Å²": {"15 eV": 0.0655, "20 eV": 0.796, "30 eV": 2.64, "50 eV": 4.74, "70 eV": 5.67, "100 eV": 6.14, "200 eV": 5.79, "500 eV": 3.97, "1000 eV": 2.58}, "its_peak": {"eV": 120, "Å²": 6.2}, "BEB_rate_coefficient_for_Maxwellian_electrons_m³_per_s": {"kT = 2 eV": {"value": 1.7e-17, "with_the_methods'_highest_and_lowest_ionisation_energies": [1.7e-17, 2e-17]}, "kT = 3 eV": {"value": 2.7e-16, "with_the_methods'_highest_and_lowest_ionisation_energies": [2.7e-16, 2.9e-16]}, "kT = 5 eV": {"value": 3.1e-15, "with_the_methods'_highest_and_lowest_ionisation_energies": [3.1e-15, 3.2e-15]}, "kT = 10 eV": {"value": 2.5e-14, "with_the_methods'_highest_and_lowest_ionisation_energies": [2.5e-14, 2.5e-14]}}, "on_G₀W₀'s_levels": {"G₀W₀_levels_[binding_eV,kinetic_eV,electrons,make-up]": [[12.6, 123.9, 1, "52% O 2p, 29% F 2p"], [12.9, 73.2, 1, "79% O 2p"], [12.9, 101.6, 1, "48% O 2p, 23% Co 3d"], [13.1, 87.7, 1, "86% O 2p"], [13.3, 142.2, 1, "45% Co 3d, 36% F 2p"], [13.6, 142.1, 1, "70% F 2p, 23% Co 3d"], [14.3, 116.8, 1, "88% F 2p"], [14.6, 84.3, 3, "87% F 2p"], [14.6, 91.9, 1, "64% F 2p, 27% O 2p"], [15.1, 86.3, 2, "82% F 2p"], [15.3, 107.7, 2, "72% F 2p"], [15.7, 103.1, 1, "72% F 2p, 22% Co 3d"], [16.2, 114.4, 1, "65% F 2p, 29% Co 3d"], [16.4, 119.3, 1, "32% O 2p, 31% Co 3d"], [17.6, 207.6, 2, "89% Co 3d"], [18.1, 68.8, 1, "66% O 2p"], [18.1, 141.1, 1, "46% Co 3d, 32% F 2p"], [18.5, 187.2, 1, "74% Co 3d"], [19.3, 149.6, 1, "59% Co 3d, 28% O 2p"], [31.2, 75.0, 1, "77% O 2s"], [32.1, 76.7, 1, "77% O 2s"], [35.5, 106.8, 2, "94% F 2s"], [36.3, 108.1, 2, "94% F 2s"], [71.4, 114.0, 3, "100% Co 3p", "DFT's"], [76.7, 116.5, 3, "99% Co 3p", "DFT's"], [109.7, 60.1, 1, "99% Co 3s", "DFT's"], [114.7, 60.9, 1, "99% Co 3s", "DFT's"], [524.2, 793.9, 2, "100% O 1s", "DFT's"], [673.5, 1012.9, 4, "100% F 1s", "DFT's"]], "BEB_cross_section_Å²": {"15 eV": 0.215, "20 eV": 1.44, "30 eV": 3.61, "50 eV": 5.95, "70 eV": 6.96, "100 eV": 7.49, "200 eV": 7.04, "500 eV": 4.82, "1000 eV": 3.12}, "its_peak": {"eV": 118, "Å²": 7.54}, "BEB_rate_coefficient_for_Maxwellian_electrons_m³_per_s": {"kT = 2 eV": 3.8e-17, "kT = 3 eV": 5.2e-16, "kT = 5 eV": 5e-15, "kT = 10 eV": 3.5e-14}, "agreement": "Its first level, at 12.64 eV, is 5% above ωB97M-V's vertical ionisation energy. Its peak is 22% above that on Hartree–Fock's levels, and its rate at kT = 3 eV is 89% above theirs."}, "in_ωB97M-V": {"dipole_moment_D": 2.31, "mean_polarisability_Å³": 5.4}, "atoms_in_ωB97X-D3(BJ)_Å": "Co 0.000 0.000 0.000; F 0.644 -1.593 -0.202; F 0.873 1.416 -0.498; O -1.573 0.206 0.724; H -1.984 1.066 0.863", "run_times": ["ωB97X-D3(BJ) relaxations of a neutral species, with its vibrations, and its single points in four functionals and with spin–orbit coupling, and its ions at that structure, its Hartree–Fock orbitals and its dipole in small fields, in PySCF (5 atoms): 872 s on 4 vCPUs (AMD EPYC).", "ωB97X-D3(BJ) single points of a neutral and its cation, with the neutral's Hartree–Fock orbitals and G0W0 levels, in PySCF (5 atoms): 54 s on 4 vCPUs (AMD EPYC)."]}